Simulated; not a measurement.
{"formula": "LaCuO3", "space_group": "Ama2", "property": "lattice thermal conductivity", "of": {"temperature_K": 600}, "method": {"name": "the phonons' Boltzmann equation with three-phonon, four-phonon and isotope scattering, and wave-like tunnelling between branches, on forces from r²SCAN", "program": "The DFT code, phono3py 4.13 and FourPhonon 1.3, with our own scripts for the force constants", "known_error": "In our test of r²SCAN near 300 K on 44 crystals that are bonded in three dimensions, it lay typically 13% above single crystals' measured values and 50% above polycrystals', and one in ten was off by a factor of 2."}, "notes": ["The crystal is taken as perfectly ordered, and any mixing of its elements on one kind of site, as in a solid solution, would usually lower the conductivity, and greatly if their masses differ widely.", "The conductivity is a mean over directions, for the perfect lattice as it is at 0 K, whether or not that survives to this temperature.", "The force constants were fitted to the forces in 142 randomly displaced supercells, with Born charges found by perturbation theory with r²SCAN.", "The strongest bonds set the cubic forces' share, which says little of a loosely held atom.", "The carriers' medians are weighted by the heat that each mode carries, and that of the free path needn't be the product of the other two. These medians follow whichever modes still carry the heat, so more scattering can raise them.", "Branches are counted from the lowest at each wavevector.", "The phonons' mesh has 1,170 wavevectors, and a listed mode's share of the heat is that of all its equivalent wavevectors together. The modes nearest Γ also stand for the longer waves that the mesh misses, so their shares, and those of the lowest frequencies, depend on the mesh.", "Tunnelling between branches is in the conductivity, and is left out of the shares of the heat and of the medians.", "The grains' walls are taken to scatter every phonon. The values by axis within one grain have the bulk crystal's tunnelling.", "An element's sites are numbered in the order in which the structure lists them.", "Wavevectors q are in the reciprocal axes of the conventional cell. After ≡ comes the shortest equivalent one.", "The remaining notes are on the crystal's structure and ground state.", "In our tests on oxides and fluorides of Cu or Ag that is beyond divalent, the gap in r²SCAN was typically 45 to 65% narrower than HSE06's, which may itself be too wide."], "values": {"conductivity_W_per_m_K": 4.8, "conductivity_by_axis_W_per_m_K": {"a": 6.2, "b": 4.3, "c": 3.8}, "isotopically_pure_conductivity_W_per_m_K": 4.8, "conductivity_in_100_nm_grains_W_per_m_K": 3.3, "conductivity_by_axis_within_one_100_nm_grain_W_per_m_K": {"a": 4.3, "b": 2.9, "c": 2.5}, "frequency_below_which_heat_is_carried_in_100_nm_grains_cm-1": {"50%": 74, "90%": 224}, "percent_of_heat_by_the_lowest_three_branches_in_100_nm_grains": 74, "lattice_thermal_diffusivity_mm2_per_s": 1.7, "isochoric_heat_capacity_MJ_per_m3_K": 2.79, "heat_carriers": {"median_free_path_nm": 34, "median_speed_km_per_s": 2.8, "median_lifetime_ps": 10, "percent_of_heat_capacity_that_carries_half_the_heat": 0.6}, "frequency_below_which_heat_is_carried_cm-1": {"50%": 56, "90%": 159}, "percent_of_heat_by_frequency_cm-1": {"0 to 50": 42, "50 to 100": 37, "100 to 150": 10, "150 to 200": 3, "200 to 250": 2, "250 to 300": 1, "over 300": 5}, "percent_of_heat_by_branch": {"1": 24, "2": 30, "3": 28, "4": 3, "5": 3, "6": 1, "7 to 30": 10}, "modes_that_carry_the_most_heat": [{"branch": 3, "at": "q = (1/9, 0, 0)", "equivalent_wavevectors": 2, "frequency_cm-1": 47, "speed_km_per_s": 6.7, "lifetime_ps": 34, "percent_of_heat": 3.8}, {"branch": 3, "at": "q = (1/9, 1/5, 0)", "equivalent_wavevectors": 4, "frequency_cm-1": 54, "speed_km_per_s": 6.2, "lifetime_ps": 18, "percent_of_heat": 2.5}, {"branch": 2, "at": "q = (1/9, 1/5, 1/13)", "equivalent_wavevectors": 8, "frequency_cm-1": 37, "speed_km_per_s": 3.3, "lifetime_ps": 34, "percent_of_heat": 2.5}, {"branch": 3, "at": "q = (0, 1/5, 1/13)", "equivalent_wavevectors": 4, "frequency_cm-1": 46, "speed_km_per_s": 5.4, "lifetime_ps": 23, "percent_of_heat": 2.4}, {"branch": 3, "at": "q = (1/9, 1/5, 1/13)", "equivalent_wavevectors": 8, "frequency_cm-1": 62, "speed_km_per_s": 5.7, "lifetime_ps": 10, "percent_of_heat": 2.2}, {"branch": 2, "at": "q = (1/9, 0, 1/13)", "equivalent_wavevectors": 4, "frequency_cm-1": 29, "speed_km_per_s": 3.1, "lifetime_ps": 54, "percent_of_heat": 2.0}, {"branch": 3, "at": "q = (0, 0, 1/13)", "equivalent_wavevectors": 2, "frequency_cm-1": 33, "speed_km_per_s": 5.0, "lifetime_ps": 35, "percent_of_heat": 2.0}, {"branch": 3, "at": "q = (1/9, 0, 1/13)", "equivalent_wavevectors": 4, "frequency_cm-1": 54, "speed_km_per_s": 6.0, "lifetime_ps": 14, "percent_of_heat": 1.9}], "heat_capacity_weighted_anharmonic_linewidth_percent_of_frequency": 3.5, "cubic_forces_at_classical_thermal_displacements_percent_of_harmonic": 22, "four_phonon_percent_of_heat_carrying_phonons_scattering": 7, "tunnelling_percent_of_conductivity": 7}, "structure": {"cell": {"a": 5.423, "b": 12.742, "c": 4.024}, "sites": [["La", "4b", 0.25, 0.1642, 0], ["Cu", "4b", 0.25, 0.4239, 0.1439], ["O", "4a", 0, 0, 0.8568], ["O", "8c", 0.0178, 0.3345, 0.9909]], "relaxed_in": "r²SCAN", "starting_structure": "a calculated one from the Alexandria database"}, "ground_state": {"method": "r²SCAN", "program": "dft", "energy_above_hull_meV_per_atom": 23, "magnetic_order": "none"}, "notes_on_the_results": {"notes": ["The conductivity would be 7% higher without four-phonon scattering, and unchanged in the relaxation-time approximation.", "Our own correction for the longest sound waves, which phono3py's mesh samples poorly, gives 13% of the conductivity.", "Tunnelling isn't calculated again for the mean values without four-phonon scattering, with one isotope of each element and in grains, but is held at 0.35 W/(m K).", "By the fitted force constants, the lowest optical mode at Γ is 110 cm⁻¹, moving the atoms mostly along c, with 92% of its kinetic energy on La; and the lowest mode of the waves that double the cell, at the zone-boundary point q = (0, 0, 1) ≡ (0, 1, 0), is 61 cm⁻¹, moving the atoms mostly along c, with 80% of its kinetic energy on La and 13% on O (12% on O2).", "A separate calculation of its harmonic spectrum, by frozen waves, found no imaginary mode at its own wavevectors.", "The remaining notes are on the crystal's structure and ground state.", "The crystal lies 23 meV per atom above another structure of this formula, a measured one (COD 1551940) in space group R-3c."]}, "run_times": {"this_property": ["Drawing of randomly displaced supercells: 2 s on 4 vCPUs (AMD EPYC).", "r²SCAN single point, 78 runs: from 9 s (50 atoms, 2×2×2 k-mesh) to 33 s (50 atoms, 3×3×3 k-mesh) on 16 vCPUs, summing to 18 min.", "r²SCAN single point, 68 runs: from 19 s (30 atoms, 12 k-points) to 37 s (40 atoms, 12 k-points) on 4 vCPUs (AMD EPYC), summing to 31 min.", "r²SCAN DFPT permittivity and Born charges with their ground state (10 atoms, 162 k-points, further k-points of its own for the field's response): 16 s on 16 vCPUs (AMD EPYC).", "phono3py and FourPhonon, phonon Boltzmann transport with three-phonon scattering and randomly sampled four-phonon processes, after a fit of force constants to given forces (10 atoms, 1,170 three-phonon q-points): 5.6 min on 16 vCPUs (Intel Xeon).", "Together these used 8.4 vCPU-hours."]}}